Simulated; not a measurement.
{"fragment": "SiH2Cl2", "formula": "SiH2Cl2", "covered_by": "CH3O*, 12 in the cell, or 7.9 a nm²", "face": "TaSi₂(10-12)", "about": "Part of a network of reactions for the thermal atomic layer deposition of TaSi2 on itself. The slab was cut from the crystal at rev-vdW-DF2's lattice (a = 4.800, c = 6.586 Å), and is 7.6 Å thick, with its lowest 52% of atoms held and Si outermost. In rev-vdW-DF2 it had the lowest surface energy of 24 endings of 6 low-index faces that aren't polar, each in its smallest cell, at chemical potentials midway between those of the film's equilibria with its two neighbouring solids. In rev-vdW-DF2's tests of this slab with Cl, CO and an adatom, a finer k-mesh than the energies' moved an energy of adsorption by up to 0.009 eV (0.6%), a wider cell (where the site was the same) by 0.01 eV (0.7%), and more held layers by 0.06 eV (3.8%), where the percentages are of those energies' mean size.", "method": "Plane-wave PAW DFT in our DFT code. rev-vdW-DF2 made the structures and vibrations, from starts that learned potentials proposed, and r²SCAN+rVV10, optB88-vdW and RPBE are single points on those structures. optB88-vdW is close kin to rev-vdW-DF2, so their agreement shows little. RPBE has no dispersion, so it binds large fragments too weakly, to the slab and to each other. A star marks what is adsorbed. Energies are electronic, with no zero-point energy unless they say so. PET-MAD ran with D3 dispersion. The slab is Ta27Si60, with its lowest 45 atoms held, in a cell of 1.53 nm² by 27.5 Å, with a dipole correction. Its k-mesh is 2×2 shifted for structures and 3×3 shifted for energies, which are extrapolated from a Gaussian smearing of 0.2 eV. Each energy had a search for lower electronic states. rev-vdW-DF2's also tested for a magnet, and the other methods have spin only where it found one. In a bond or a structure the slab's atoms are marked (s) and the layer's (l), and z is from the slab's highest atom under the layer alone. Atoms count as bonded within 1.22 times the sum of their covalent radii plus 0.1 Å, and hollows of different stacking aren't told apart. Wavenumbers are with the slab held still, so by the reduced mass the stretch of a bond to one of its atoms is too low, by up to about half where that atom is much the lighter. The layer is held still too, so the stretch of a heavy atom's bond to one of its light atoms can be several times too low. The layer's copies are spectators, and whatever the equation names is added to them. Every structure has that same count, which stay whole on the slab but are arranged anew, and its energy is taken against the layer alone, as its own search arranged it, which needn't be the lowest way. What is added can squeeze the spectators into the rest of a small cell, which can cost more than on a wide face at this coverage. Only a metal atom that is added, bare or in a complex, may bond to spectators, and not if one of its ligands is their like. Any other bond to one counts as another species, and so as another step. Whether such a layer would form, or last at a process's temperature, isn't tested here.", "the_layer_alone_in_rev-vdW-DF2": {"copies_by_their_bonds": {"O to 1 Si and 1 Ta": 7, "O to 1 Si": 5}, "it_rebuilds_the_face": "It moves atoms of the slab by up to about 1.5 Å."}, "known_errors": ["Against 9 binding energies of H, O and small molecules on Ru, Rh and Ir, derived from measurements, the mean absolute error was 0.33 eV (29% of the mean size) in rev-vdW-DF2, 0.49 (43%) in r²SCAN+rVV10, 0.33 (29%) in optB88-vdW and 0.29 (25%) in RPBE. In rev-vdW-DF2, all of them were too strong. RPBE's error is mostly that of NH₃ and two alkanes, which it binds too weakly or not at all. In rev-vdW-DF2, 7 differences between them of over 0.2 eV (0.61 on average) were 25% off, and 100% had the right sign. So rev-vdW-DF2 missed our pass mark (0.2 eV and 25%, with differences under 50% off and 85% right in sign). Trends between faces are barely tested. No measured case had a halogen, a precursor or a large ligand, or was on Mo or a compound.", "That check is of clean faces. Among spectators only two values were checked, water's binding among O on Ru and CO's barrier to burning among O on Rh (with 0.44 of a layer, against the measured 0.5), and the mean absolute error was 0.18 eV (20% of the mean size) in rev-vdW-DF2, 0.33 (37%) in r²SCAN+rVV10, 0.18 (21%) in optB88-vdW and 0.27 (30%) in RPBE. These are too few for a pass.", "A lower arrangement may exist. A fragment that is no step's reactant has seldom had such a start.", "Of 161 random states and tops on covered faces, a search twice as long from another seed found one lower by over 0.1 eV for 29 (18%), by 1.12 eV at most, and only a higher one for 25. It found one for 1 of the 2 that had none.", "In 14 random cases with no spin in the narrower cells, VASP's r²SCAN+rVV10 gave the saddles' heights over their two ends within 0.008 eV of this program's on average (1.0% of their mean size), and 0.04 eV at worst."], "search": "The learned potential PET-MAD relaxed 112 starts, and then 64 changes to the lowest. The starts brought the free molecule down onto the layer or into a hole in it, or took its poses from the clean face, so a lower form may lie behind a barrier. Some were set aside, as it broke up (28 starts); one of the slab's atoms left its site (10 starts); two spectators came within bonding distance (5 starts); it bonded to a spectator (2 starts). Another learned potential relaxed the lowest again. DFT relaxed 6 of the proposed structures.", "reaction": "SiH2Cl2(g) → SiH2Cl2*", "its_energy_eV": {"covered": {"rev-vdW-DF2": -0.33, "r²SCAN+rVV10": -0.35, "optB88-vdW": -0.45, "RPBE": 0.2, "range": "0.65 eV, 195% of their mean size (0.12 eV without RPBE)", "signs": "differ, but only by RPBE's"}, "clean": {"rev-vdW-DF2": -0.88, "r²SCAN+rVV10": -0.91, "optB88-vdW": -0.73, "RPBE": 0.03}}, "rise_from_the_clean_face_eV": {"rev-vdW-DF2": 0.55, "r²SCAN+rVV10": 0.56, "optB88-vdW": 0.28, "RPBE": 0.18, "range": "0.38 eV, 97% of their mean size (0.28 eV without RPBE)", "signs": "agree"}, "in_rev-vdW-DF2": {"bonded": "it lies clear of the slab", "bonded_on_the_clean_face": "Si to 1 Si and 2 Ta; H to 1 Ta (×2)", "bonds_to_the_slab_Å": "none, and the nearest contact is 4.41 Å", "own_bonds_Å": {"Cl1–Si2": 2.06, "Si2–H3": 1.48, "Si2–H4": 1.48, "Si2–Cl5": 2.06}, "bader_charge_e": 0.0, "bader_charges_e": {"Cl1": -0.75, "Si2": 2.74, "H3": -0.61, "H4": -0.64, "Cl5": -0.74}, "work_function_eV": {"the_layer_alone": 2.91, "with_it": 3.06}, "wavenumbers_cm-1": "23 28 33 41 53 93 179 494 546 587 690 839 928 2194 2230", "to_the_nearest_spectators_Å": ["H3–H(l) 2.26", "Cl5–H(l) 3.16", "Si2–H(l) 3.18"], "structure_Å": "Cl1 0.00 0.00 4.57; Si2 0.20 2.04 4.32; H3 -0.25 2.40 2.95; H4 -0.56 2.71 5.40; Cl5 2.19 2.55 4.52; H(l) 0.51 1.44 1.05; H(l) 3.01 2.73 1.48; H(l) -2.57 1.43 2.89"}, "notes": ["SiH2Cl2* is bound differently on the clean face (Si to 1 Si and 2 Ta; H to 1 Ta (×2)), so the two faces' values are of unlike states."], "doubts": ["Some of these results are doubtful; see the notes after them."], "notes_on_the_results": {"doubts": ["SiH2Cl2*, with the layer, moves an atom of the slab by about 1.41 Å, so it doesn't simply lie on the face as that was cut.", "In rev-vdW-DF2 1 of 6 starts of SiH2Cl2* didn't stay as they were. The lowest of those became SiHCl* + Cl* + H*, 0.36 eV above the given state, which may be short-lived.", "On PET-MAD 38 of 112 starts of SiH2Cl2* broke up, so it may split where it reaches the slab, as most of those starts put it in a ready hole in the layer. Its state is only the lowest that stayed whole.", "In rev-vdW-DF2 2 of 4 starts of SiH2Cl2* on the clean face didn't stay as they were. The lowest of those became SiHCl2* + H*, 0.06 eV above the given state, which may be short-lived."]}, "run_times": ["a search for a fragment's layers with the learned potential PET-MAD (197 atoms): 11,168 s on 16 vCPUs (AMD EPYC).", "anneals by molecular dynamics, and relaxations with a learned potential, and not DFT (147 atoms): 72 s on one shared H100.", "relaxations with a learned potential, and not DFT, 2 runs (147 to 152 atoms): 4 s each on one shared H100.", "rev-vdW-DF2 relaxation of a slab in our DFT code, 11 runs (147 to 152 atoms): 303 to 752 s each on 16 vCPUs (AMD EPYC, Intel Xeon).", "rev-vdW-DF2 single point on a slab in our DFT code, with a search for lower electronic states, 6 runs (147 to 152 atoms): 39 to 662 s each on 16 vCPUs (AMD EPYC, Intel Xeon).", "a search for a fragment's poses with the learned potential PET-MAD (92 atoms): 640 s on 16 vCPUs (AMD EPYC).", "a search for a fragment's poses among spectators with the learned potential PET-MAD (152 atoms): 2,730 s on 16 vCPUs (AMD EPYC).", "r²SCAN+rVV10 single point on a slab in our DFT code, with a search for lower electronic states, 3 runs (147 to 152 atoms): 220 to 668 s each on 16 vCPUs (AMD EPYC, Intel Xeon).", "optB88-vdW single point on a slab in our DFT code, with a search for lower electronic states, 3 runs (147 to 152 atoms): 89 to 146 s each on 16 vCPUs (AMD EPYC, Intel Xeon).", "RPBE single point on a slab in our DFT code, with a search for lower electronic states, 3 runs (147 to 152 atoms): 68 to 182 s each on 16 vCPUs (AMD EPYC, Intel Xeon).", "rev-vdW-DF2 force constants of an adsorbate by finite differences in our DFT code (152 atoms): 782 s on 16 vCPUs (AMD EPYC).", "rev-vdW-DF2 relaxation with a molecule's height held in our DFT code, with the learned potential PET-MAD choosing the steps (152 atoms): 441 s on 16 vCPUs (Intel Xeon)."]}